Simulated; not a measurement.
{"title": "NH₃(g) → NH₂* + H*, at two bonded surface atoms (bare Ga and bare N) on Al₀.₅Ga₀.₅N(10-10)", "sort": "dissociative adsorption", "process": "epitaxy on Al₀.₅Ga₀.₅N from the vapour, or its doping, pretreatment or contamination", "equation": "NH₃(g) → NH₂* + H*", "surface": "Al₀.₅Ga₀.₅N(10-10): the unreconstructed m-plane. It is clean. The site is two bonded surface atoms (Ga and N), which are bare. In the equation, * marks a group on the surface.", "molecules": ["ammonia"], "series": [{"series": "dissociative adsorption, as the crystal changes (reaction: NH₃(g) → NH₂* + H*; face: (10-10); cover of the other sites: none; site: two bonded surface atoms)", "what_changes": "the crystal", "here": "Al₀.₅Ga₀.₅N, at two bonded surface atoms (bare Ga and bare N)"}, {"series": "dissociative adsorption, as the reaction changes (crystal: Al₀.₅Ga₀.₅N; face: (10-10); cover of the other sites: none; at two bonded surface atoms (bare Ga and bare N))", "what_changes": "the reaction", "here": "NH₃(g) → NH₂* + H*"}], "method": {"slab": "The slab has 6 atomic layers, and was built at the weighted mean of the r²SCAN+rVV10 lattice constants of GaN and AlN. Its atoms are in one fixed random arrangement, apart from the site's, and other arrangements would give other values. Its lowest two layers are held, as is the underside's ending of H. The top's reconstruction and cover were chosen, and weren't tested against others. For this record DFT relaxed all but the 48 held atoms of the slab's 112 (Al₂₃Ga₂₅N₄₈H₁₆), in a periodic cell of 12.56 by 10.15 Å at 90° (1.27 nm²) that is 22.5 Å high.", "dft": "Plane-wave PAW DFT in our DFT code, with a cutoff of 510 eV (around which the plane waves fade out), a 2×2 mesh of k-points shifted from Γ by 0.5 and 0.5 of a step, Gaussian smearing of 0.02 eV and a dipole correction. Each gas is one molecule in a box, at the same cutoff. Structures were converged on r²SCAN+rVV10's own forces, to 0.03 eV/Å unless a doubt says otherwise, by our optimiser, in which a learned potential only chooses the next point. Each energy is then a single point with a search for lower electronic states, magnetic ones included. The values in HSE06-D3(BJ), rev-vdW-DF2, RPBE and ωB97M-V are such single points on r²SCAN+rVV10's structures, and not those methods' own minima or saddles. RPBE has no dispersion term, so can put a state that dispersion binds, as it does a large adsorbed molecule, far too high.", "search": "Paths were searched with the potential PET-MAD (PET-MAD-S 1.6, learned from r²SCAN without spin), with D3(BJ) added. From 2 choices of reacting atoms it relaxed 98 poses with the bonds half made, tried to climb from 9 of them to saddles, and drove the bonds from 10 other starts, and found 11 paths, repeats included. The choices were of these sorts: NH₂ goes to the Ga atom and H to the N atom; NH₂ goes to the N atom and H to the Ga atom. One of the lowest paths was then tried in DFT. Each saddle has a negative curvature in DFT, and was followed down on both sides. A lower path, or another reaction altogether, may exist. Any barrier between the gas and the path's start wasn't searched for in DFT.", "zero_point_terms": "They are harmonic, from the vibrations of 10 atoms at and around the reacting bonds, with all the others held. Each is for r²SCAN+rVV10's own states, and needn't suit a method whose value is between others.", "warnings": "The optimiser's points go through the program's interface for dynamics, which can warn of a trajectory's energy whenever the search jumps to an unrelated structure. A real change of electronic state at a given structure shows against its single point, and is then listed as a doubt."}, "known_errors": ["This sort of step missed our check against measurements. Against 3 measured activation energies of hydrides' and HCl's sticking on Si(001) and Ge(001), with zero-point terms added and the lowest of our mechanisms for each, r²SCAN+rVV10 was off by 0.33 eV on average (98% of their mean size), and too low in each. On the same structures the error was 0.26 eV (77%) in HSE06-D3(BJ), 0.21 eV (62%) in rev-vdW-DF2, 0.19 eV (57%) in RPBE. An apparent activation energy of sticking is only a rough measure of the saddle's energy from the gas.", "In 94 random steps of this kind, a second search with two to four times the tries found a path more than 0.1 eV lower, or one with no barrier, in 6, where barriers averaged 1.0 eV. Six slower ones hadn't ended, and neither search can find a mechanism that wasn't among its routes.", "On our structures, mostly of non-metals, VASP's single points repeated 133 of r²SCAN+rVV10's barriers to 0.008 eV on average (1% of their mean size), and 159 reaction energies to 0.012 eV (1%). A finer k-mesh moved such values by under 0.01 eV on average (under 1%), and by 0.17 eV at most.", "Energies are electronic ones, extrapolated to no smearing, with no zero-point, thermal or entropy terms and no spin–orbit coupling. They hold for this slab and coverage, and the slab's size wasn't varied for this case."], "doubts": ["Some of these results are doubtful; see the notes after them."], "reacting_bonds": {"site_and_mechanism": "NH₂ goes to the Ga atom and H to the N atom", "bonds_to_form": ["N113–Ga2", "H114–N6"], "bonds_to_break": ["N113–H114"]}, "outcome": "One saddle was found on the path.", "values": [{"quantity": "barrier", "definition": "The energy of the saddle less that of the adsorbed complex. The path itself starts 0.29 eV above the latter, and no barrier between those two was calculated.", "eV": {"r²SCAN+rVV10": 1.16, "HSE06-D3(BJ)": 1.16, "rev-vdW-DF2": 1.15, "RPBE": 1.13, "ωB97M-V": 1.22}, "agreement": "The slab's 4 methods with dispersion span 0.07 eV, or 6% of r²SCAN+rVV10's value.", "zero_point_term_to_add_eV": {"r²SCAN+rVV10": -0.15}}, {"quantity": "saddle's energy from the gas", "definition": "The energy of the saddle less that of the reactants apart. It's negative where the saddle lies below the gas's level.", "eV": {"r²SCAN+rVV10": -0.82, "HSE06-D3(BJ)": -0.81, "rev-vdW-DF2": -0.69, "RPBE": -0.26, "ωB97M-V": -0.69}, "agreement": "The slab's 4 methods with dispersion agree on the sign, and span 0.13 eV, or 16% of r²SCAN+rVV10's value. RPBE, without dispersion, has the same sign as r²SCAN+rVV10.", "zero_point_term_to_add_eV": {"r²SCAN+rVV10": -0.03}}, {"quantity": "reverse barrier", "definition": "The energy of the saddle less that of the path's end.", "eV": {"r²SCAN+rVV10": 1.26, "HSE06-D3(BJ)": 1.29, "rev-vdW-DF2": 1.19, "RPBE": 1.23, "ωB97M-V": 1.43}, "agreement": "The slab's 4 methods with dispersion span 0.24 eV, or 19% of r²SCAN+rVV10's value.", "zero_point_term_to_add_eV": {"r²SCAN+rVV10": -0.1}}, {"quantity": "adsorption energy", "definition": "The energy of the adsorbed complex less that of the reactants apart. It's negative where the gas binds, before it reacts. Only places near the reacting sites were searched.", "eV": {"r²SCAN+rVV10": -1.98, "HSE06-D3(BJ)": -1.98, "rev-vdW-DF2": -1.84, "RPBE": -1.38, "ωB97M-V": -1.92}, "agreement": "The slab's 4 methods with dispersion agree on the sign, and span 0.14 eV, or 7% of r²SCAN+rVV10's value. RPBE, without dispersion, has the same sign as r²SCAN+rVV10.", "zero_point_term_to_add_eV": {"r²SCAN+rVV10": 0.12}}, {"quantity": "reaction energy", "definition": "The energy of the path's end less that of the reactants apart. It's negative where the step releases energy. The product is the minimum in which this path ends, and may not be the lowest.", "eV": {"r²SCAN+rVV10": -2.08, "HSE06-D3(BJ)": -2.1, "rev-vdW-DF2": -1.87, "RPBE": -1.49, "ωB97M-V": -2.12}, "agreement": "The slab's 4 methods with dispersion agree on the sign, and span 0.25 eV, or 12% of r²SCAN+rVV10's value. RPBE, without dispersion, has the same sign as r²SCAN+rVV10.", "zero_point_term_to_add_eV": {"r²SCAN+rVV10": 0.07}}, {"quantity": "reaction energy to the lowest product found", "definition": "The same equation's energy, to the lowest product found, which DFT relaxed from a like state that this or another case had reached on the same face. This case's series take this value. In it Ga2 is bonded to N22, N23, N6 and N113; N6 is bonded to H114, Al27, Al26 and Ga2; N113 is bonded to H116, H115, Ga2 and Ga1; H114 is bonded to N6.", "eV": {"r²SCAN+rVV10": -2.26, "HSE06-D3(BJ)": -2.25, "rev-vdW-DF2": -2.09, "RPBE": -1.65, "ωB97M-V": -2.29}, "agreement": "The slab's 4 methods with dispersion agree on the sign, and span 0.20 eV, or 9% of r²SCAN+rVV10's value. RPBE, without dispersion, has the same sign as r²SCAN+rVV10."}], "rate_constants": {"about": "log₁₀ of rates in s⁻¹ over one saddle at one site, by harmonic transition-state theory. Each takes its method's energies, and r²SCAN+rVV10's quantum vibrations of the atoms that the zero-point terms cover, with those under 50 cm⁻¹ raised to that. The spread is that of the methods with dispersion. It isn't the whole error, since tunnelling, other paths, anharmonic motion and the other atoms' entropy are left out. None is given where a barrier is too low for the theory, or from a molecule that the method binds by under 3kT. They haven't been checked against measurements, and aren't rates of growth or etching.", "tables": [{"of": "From the adsorbed complex over the saddle. The molecule can desorb instead, so this doesn't rank gases by how readily they react.", "rates": [{"celsius": 700, "log10_per_second": {"r²SCAN+rVV10": 7.9, "HSE06-D3(BJ)": 7.9, "rev-vdW-DF2": 7.9, "RPBE": 8.1, "ωB97M-V": 7.6}, "spread_in_decades": 0.3}, {"celsius": 900, "log10_per_second": {"r²SCAN+rVV10": 8.8, "HSE06-D3(BJ)": 8.8, "rev-vdW-DF2": 8.9, "RPBE": 9.0, "ωB97M-V": 8.6}, "spread_in_decades": 0.3}, {"celsius": 1100, "log10_per_second": {"r²SCAN+rVV10": 9.5, "HSE06-D3(BJ)": 9.5, "rev-vdW-DF2": 9.6, "RPBE": 9.6, "ωB97M-V": 9.3}, "spread_in_decades": 0.3}]}, {"of": "Backwards from the path's end over the saddle.", "rates": [{"celsius": 700, "log10_per_second": {"r²SCAN+rVV10": 6.7, "HSE06-D3(BJ)": 6.5, "rev-vdW-DF2": 7.1, "RPBE": 6.8, "ωB97M-V": 5.8}, "spread_in_decades": 1.3}, {"celsius": 900, "log10_per_second": {"r²SCAN+rVV10": 7.7, "HSE06-D3(BJ)": 7.6, "rev-vdW-DF2": 8.0, "RPBE": 7.8, "ωB97M-V": 7.0}, "spread_in_decades": 1.0}, {"celsius": 1100, "log10_per_second": {"r²SCAN+rVV10": 8.5, "HSE06-D3(BJ)": 8.4, "rev-vdW-DF2": 8.7, "RPBE": 8.6, "ωB97M-V": 7.8}, "spread_in_decades": 0.9}]}]}, "states": {"about": "All of these are r²SCAN+rVV10's, unless a key names another method. An atom's number is its place in the cell, and a bonded neighbour is any atom within about 1.3 times the sum of the covalent radii, which at a saddle can be a mere contact. Energies count from the surface before the step, with any arriving gas far away. An imaginary wavenumber is from DFT's curvature along a direction that the optimiser's model gave, so its size is a lower limit. Stiff vibrations are the harmonic ones above 1300 cm⁻¹, of the atoms around the reacting bonds alone. A slab's gap and edges are those of the whole thin slab at its k-points, surface states and underside included, so they aren't the material's own. Those points omit Γ, so they can overstate even the slab's gap, and serve only to compare states. Where a molecule has no bound empty level, its LUMO is a state of its box. The dipole is the whole cell's, and is positive where its positive end is on top.", "in_order": [{"state": "the surface before the step", "is": "a minimum", "bonded_neighbours_Å": {"Ga2": "N6 1.80, N23 1.89, N22 1.89", "N6": "Ga2 1.80, Al27 1.83, Al26 1.83"}, "bader_charges_e": {"Ga2": 1.54, "N6": -2.05}, "gap_eV": {"r²SCAN+rVV10": 2.95, "HSE06-D3(BJ)": 3.74}, "band_edges_from_the_vacuum_eV": {"r²SCAN+rVV10": {"highest_filled": -5.83, "lowest_empty": -2.88}, "HSE06-D3(BJ)": {"highest_filled": -6.25, "lowest_empty": -2.51}}, "dipole_e_Å": 0.53}, {"state": "the arriving gas", "is": "a molecule of NH₃", "lengths_Å": {"N113–H114": 1.01}, "stiff_vibrations_per_cm": [1670, 1671, 3473, 3592, 3595], "bonded_neighbours_Å": {"N113": "H114 1.01, H115 1.01, H116 1.01", "H114": "N113 1.01"}, "bader_charges_e": {"N113": -1.05, "H114": 0.35}, "homo_lumo_gap_eV": {"r²SCAN+rVV10": 6.23, "HSE06-D3(BJ)": 6.76}}, {"state": "the adsorbed complex", "is": "a minimum off the path, the lowest that was found with the gas whole, which may lie at another site", "energy_eV": -1.98, "lengths_Å": {"N113–H114": 1.02, "N113–Al11": 1.98, "H116–N7": 1.87}, "stiff_vibrations_per_cm": [1623, 1660, 2861, 3488, 3557], "bonded_neighbours_Å": {"N7": "Ga3 1.82, Ga28 1.92, Al27 1.85", "Al11": "N15 1.79, N31 1.89, N32 1.89, N113 1.98", "N113": "H114 1.02, H115 1.02, H116 1.05, Al11 1.98", "H114": "N113 1.02", "H116": "N113 1.05"}, "bader_charges_e": {"N7": -1.83, "Al11": 2.5, "N113": -1.32, "H114": 0.4, "H116": 0.48, "sum over the atoms from the gas": -0.03}, "gap_eV": {"r²SCAN+rVV10": 2.71, "HSE06-D3(BJ)": 3.51}, "dipole_e_Å": 1.0, "other_bonds_since_the_reactants": "Al11–N113 formed"}, {"state": "the path's start", "is": "a minimum", "energy_eV": -1.69, "lengths_Å": {"N113–Ga2": 2.05, "H114–N6": 3.7, "N113–H114": 1.01}}, {"state": "the saddle", "is": "a saddle", "energy_eV": -0.82, "lengths_Å": {"N113–Ga2": 1.97, "H114–N6": 1.4, "N113–H114": 1.27}, "angles_deg": {"H114–N113–Ga2": 72, "N113–H114–N6": 138}, "imaginary_wavenumber_per_cm": 1382, "stiff_vibrations_per_cm": [1496, 1518, 1727, 3492, 3590], "bonded_neighbours_Å": {"Ga2": "N23 1.91, N22 1.91, N6 1.94, N113 1.97, H114 1.98", "N6": "Al27 1.83, Al26 1.83, Ga2 1.94", "N113": "H115 1.01, H116 1.01, H114 1.27, Ga2 1.97", "H114": "N113 1.27, Ga2 1.98"}, "bader_charges_e": {"Ga2": 1.68, "N6": -2.11, "N113": -1.25, "H114": 0.49, "sum over the atoms from the gas": 0.01}, "gap_eV": {"r²SCAN+rVV10": 2.98, "HSE06-D3(BJ)": 3.77}, "dipole_e_Å": 0.83}, {"state": "the path's end", "is": "a minimum", "energy_eV": -2.08, "lengths_Å": {"N113–Ga2": 1.85, "H114–N6": 1.02, "N113–H114": 2.89}, "stiff_vibrations_per_cm": [1556, 3436, 3498, 3596], "bonded_neighbours_Å": {"Ga2": "N113 1.85, N23 1.95, N22 1.96, N6 1.97", "N6": "H114 1.02, Al27 1.88, Al26 1.88, Ga2 1.97", "N113": "H116 1.01, H115 1.01, Ga2 1.85", "H114": "N6 1.02"}, "bader_charges_e": {"Ga2": 1.7, "N6": -1.86, "N113": -1.31, "H114": 0.35, "sum over the atoms from the gas": -0.22}, "gap_eV": {"r²SCAN+rVV10": 2.94, "HSE06-D3(BJ)": 3.76}, "dipole_e_Å": 0.56}]}, "structures": {"about": "Positions in Å of the reacting groups and the atoms that hold them, with the vacuum along +z. The slab is periodic in its plane, so two bonded atoms may be printed a cell apart. The minima and saddles are r²SCAN+rVV10's.", "the path's start": "Ga2 4.70 2.65 13.80; N6 4.71 4.49 13.77; N22 3.16 1.89 12.89; N23 6.26 1.83 12.96; Al26 3.17 5.03 12.97; Al27 6.25 5.04 12.99; N113 4.65 1.60 15.56; H114 5.43 1.77 16.17; H115 4.69 0.61 15.21; H116 3.80 1.73 16.10", "the saddle": "Ga2 4.71 2.58 13.77; N6 4.71 4.51 13.76; N22 3.16 1.89 12.88; N23 6.27 1.83 12.96; Al26 3.15 5.04 12.96; Al27 6.27 5.05 12.97; N113 4.67 2.95 15.71; H114 4.69 4.06 15.08; H115 5.48 2.72 16.27; H116 3.83 2.74 16.24", "the path's end": "Ga2 4.72 2.50 13.93; N6 4.71 4.46 13.75; N22 3.17 1.91 12.88; N23 6.26 1.85 12.94; Al26 3.12 5.03 12.93; Al27 6.31 5.04 12.94; N113 4.93 2.05 15.71; H114 4.72 4.76 14.73; H115 4.82 1.06 15.88; H116 4.38 2.55 16.40"}, "notes_on_the_results": {"doubts": ["In the adsorbed complex the molecule is bonded to Al11, outside the named site. So a value that counts from or to that complex isn't this site's own."]}, "run_times": ["relaxations with the learned potential PET-MAD and D3(BJ) (112 atoms): 29 s on 8 vCPUs (AMD EPYC).", "search for the step's paths with the learned potential PET-MAD and D3(BJ) (116 atoms): 1,862 s on 16 vCPUs (Intel Xeon).", "r²SCAN+rVV10 relaxation in our DFT code, with the learned potential PET-MAD choosing the steps, 7 runs (112 to 116 atoms): 49 to 184 s each on 16 vCPUs (AMD EPYC, Intel Xeon).", "r²SCAN+rVV10 single point in our DFT code, with a search for lower electronic states, 10 runs (112 to 116 atoms): 81 to 138 s each on 16 vCPUs (AMD EPYC, Intel Xeon, Intel Xeon 6975P-C).", "r²SCAN+rVV10 relaxation of a molecule in our DFT code, with the learned potential PET-MAD choosing the steps (4 atoms): 12 s on 8 vCPUs (AMD EPYC).", "r²SCAN+rVV10 single point of a molecule in our DFT code, with a search for lower electronic states (4 atoms): 13 s on 8 vCPUs (AMD EPYC).", "r²SCAN+rVV10 search for saddles and their ends in our DFT code, with the learned potential PET-MAD choosing the steps (116 atoms): 554 s on 16 vCPUs (AMD EPYC).", "search for the lowest product with the learned potential PET-MAD and D3(BJ) (116 atoms): 434 s on 16 vCPUs (AMD EPYC).", "rev-vdW-DF2 single point in our DFT code, with a search for lower electronic states, 2 runs (112 to 116 atoms): 99 to 129 s each on 16 vCPUs (AMD EPYC, Intel Xeon).", "RPBE single point in our DFT code, with a search for lower electronic states, 2 runs (112 to 116 atoms): 58 to 71 s each on 16 vCPUs (AMD EPYC).", "HSE06-D3(BJ) single point in our DFT code, with a search for lower electronic states (116 atoms): 20 s on one H100.", "ωB97M-V single point in our DFT code, with a search for lower electronic states (116 atoms): 45 s on one H100.", "rev-vdW-DF2 single point of a molecule in our DFT code, with a search for lower electronic states (4 atoms): 10 s on 8 vCPUs (AMD EPYC).", "RPBE single point of a molecule in our DFT code, with a search for lower electronic states (4 atoms): 6 s on 8 vCPUs (AMD EPYC).", "HSE06-D3(BJ) single point of a molecule in our DFT code, with a search for lower electronic states (4 atoms): 11 s on 8 vCPUs (AMD EPYC).", "ωB97M-V single point of a molecule in our DFT code, with a search for lower electronic states (4 atoms): 32 s on 8 vCPUs (AMD EPYC).", "HSE06-D3(BJ) single point in our DFT code, with a search for lower electronic states (112 atoms): 1,158 s on 16 vCPUs (Intel Xeon).", "ωB97M-V single point in our DFT code, with a search for lower electronic states (112 atoms): 1,977 s on 16 vCPUs (AMD EPYC).", "rev-vdW-DF2 single points on 3 structures in our DFT code, with a search for lower electronic states (116 atoms): 308 s on 16 vCPUs (Intel Xeon).", "RPBE single points on 3 structures in our DFT code, with a search for lower electronic states (116 atoms): 741 s on 16 vCPUs (Intel Xeon).", "HSE06-D3(BJ) single points on 3 structures in our DFT code, with a search for lower electronic states (116 atoms): 2,672 s on 16 vCPUs (Intel Xeon).", "ωB97M-V single points on 3 structures in our DFT code, with a search for lower electronic states (116 atoms): 5,515 s on 16 vCPUs (AMD EPYC).", "r²SCAN+rVV10 force constants by finite differences in our DFT code, 4 runs (112 to 116 atoms): 442 to 1,312 s each on 16 vCPUs (AMD EPYC, Intel Xeon).", "r²SCAN+rVV10 force constants by finite differences in our DFT code (4 atoms): 40 s on 8 vCPUs (AMD EPYC)."]}